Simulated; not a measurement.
{"formula": "CeO2", "space_group": "Fm-3m", "property": "a dopant's or impurity's charge states, levels and formation energy", "of": {"defect": "Sr on Ce's site"}, "series": ["Guests on Ce's site in CeO2 (Fm-3m)", "Sr on Ce's site in different crystals"], "results": {"r²SCAN": {"method": {"name": "r²SCAN supercell at one k-point, searched from several starting structures in PBEsol, corrected for its size, and set against HSE06's band edges, with the energies of the states that are stable or nearly so from a larger supercell of 117 atoms", "program": "VASP 6.6.1 for the supercells and the alignment of the band edges, and our DFT code for the host's permittivities, gap in HSE06 and competing phases, with our own scripts for the search, the relaxations and the size correction", "known_error": "As it's run here, against 16 measured levels of s and p elements on a site (12 in Si or Ge), this method was 0.09 eV off on average, or 7% of the gap (34% at worst), where guessing mid-gap is 31% off. That passed our mark. It gave no value for 2 more. The tests of the method as it's run here weren't blind: the calculation, and our rules for which values count, were refined after results on those cases had been seen, though nothing was fitted to them. Formation energies were checked only for 8 interstitial 3d metals in Si, and were 0.43 eV (16%) from measured ones on average, and mostly too low.", "formation_energies": "They are VASP's, all shifted by under 0.01 eV, which is our DFT code's difference from it on single points at a charge of −2, each with its own elements. That is because VASP's PAW files here are lighter."}, "values": {"host_band_gap_in_HSE06_eV": 3.63, "stable_charges": [2, 0, -2], "further_charges_may_be_stable": true, "transition_levels": [{"charges": "+2/0", "above_valence_band_eV": 0.76, "below_conduction_band_eV": 2.87}, {"charges": "0/-2", "above_valence_band_eV": 0.98, "below_conduction_band_eV": 2.65}], "formation_energy_with_fermi_level_at_valence_band_top_eV": {"+2": 1.29, "0": 2.8, "-2": 4.76}, "formation_energy_with_fermi_level_in_mid_gap_eV": 1.13, "growth_for_these_energies": {"favours_the_defect": "most", "chemical_potentials_from_elements_at_0_K_eV": {"Sr": -4.96, "Ce": -8.97}, "in_equilibrium_with": ["O₂ gas at 1000 K and 1 bar", "solid Sr₂CeO₄ from the Materials Project"]}}, "bader_charges": {"method": "Bader's partition of r²SCAN's density in our DFT code, on VASP's structures and spins, in units of e. They are usually much smaller than formal charges.", "by_the_cell's_charge": {"+2": {"guest": 1.63, "atom_that_it_replaces": 2.41, "nearest_neighbours": [{"element": "O", "count": 8, "mean_charge": -1.07, "in_the_perfect_crystal": -1.2}]}, "0": {"guest": 1.61, "atom_that_it_replaces": 2.41, "nearest_neighbours": [{"element": "O", "count": 8, "mean_charge": -1.15, "in_the_perfect_crystal": -1.2}]}, "−2": {"guest": 1.59, "atom_that_it_replaces": 2.41, "nearest_neighbours": [{"element": "O", "count": 8, "mean_charge": -1.23, "in_the_perfect_crystal": -1.2}]}}}, "second_code": {"method": "Our DFT code repeated the stable states in r²SCAN as single points on VASP's structures and spins, with its own PAW files and its own energies of the elements. It then searched each for a lower electronic state, with the spin free and the atoms held. The structures, the band edges, any change in a larger supercell and any hydrogen-like estimate are taken from the first calculation, so those aren't checked.", "levels_above_valence_band": {"(0/−2)": {"VASP_eV": 0.98, "dft_eV": 0.99, "difference_as_percent_of_the_gap": 0.3}}, "formation_energy_from_the_elements_in_mid_gap": {"VASP_eV": 5.14, "dft_eV": 5.14, "difference_as_percent": 0.1}, "search_by_charge": {"+2": "It found no state more than 0.05 eV lower.", "0": "It found no state more than 0.05 eV lower.", "−2": "It found no state more than 0.05 eV lower."}}}, "HSE06": {"method": {"name": "HSE06 supercell at one k-point, with the atoms relaxed from where r²SCAN left them after a search in PBEsol, and also from where the other hybrid did, and corrected for its size, with r²SCAN's changes of energy in a larger supercell of 117 atoms", "program": "Our DFT code, after the semilocal runs in VASP 6.6.1, with our own scripts for the search, the relaxations and the size correction", "known_error": "As it's run here, against 18 measured levels of s and p elements on a site (13 in Si or Ge), this method was 0.08 eV off on average, or 9% of the gap (36% at worst), and mostly too high, where guessing mid-gap is 32% off. That passed our mark. The tests of the method as it's run here weren't blind: the calculation, and our rules for which values count, were refined after results on those cases had been seen, though nothing was fitted to them."}, "values": {"host_band_gap_eV": 3.63, "stable_charges": [2, 0, -2], "transition_levels": [{"charges": "+2/0", "above_valence_band_eV": 1.08, "below_conduction_band_eV": 2.55}, {"charges": "0/-2", "above_valence_band_eV": 1.29, "below_conduction_band_eV": 2.34}], "further_charges_may_be_stable": true}}, "DD-RSH-CAM": {"method": {"name": "DD-RSH-CAM supercell at one k-point, with the atoms relaxed from where r²SCAN left them after a search in PBEsol, and also from where the other hybrid did, and corrected for its size, with r²SCAN's changes of energy in a larger supercell of 117 atoms", "program": "Our DFT code, after the semilocal runs in VASP 6.6.1, with our own scripts for the search, the relaxations and the size correction", "known_error": "As it's run here, against 16 measured levels of s and p elements on a site (13 in Si or Ge), this method was 0.10 eV off on average, or 10% of the gap (42% at worst), and mostly too high, where guessing mid-gap is 31% off. That passed our mark. It gave no value for 2 more. The tests of the method as it's run here weren't blind: the calculation, and our rules for which values count, were refined after results on those cases had been seen, though nothing was fitted to them."}, "values": {"host_band_gap_eV": 5.13, "stable_charges": [2, 0, -2], "transition_levels": [{"charges": "+2/0", "above_valence_band_eV": 1.48, "below_conduction_band_eV": 3.66}, {"charges": "0/-2", "above_valence_band_eV": 1.71, "below_conduction_band_eV": 3.42}], "further_charges_may_be_stable": true}}}, "formation_energy_from_the_elements_in_mid_gap": {"about": "The guest comes from its element at 0 K, and any atom that it replaces returns to its own, so no compound limits their chemical potentials. The Fermi level is in the middle of HSE06's gap, and each method has its own lowest charge there. The elements have r²SCAN's structures and magnetic orders in each method, but for weak moments and moves worth under 0.05 eV, and any change that r²SCAN found in a larger supercell is added in each. Unless it's noted otherwise, the r²SCAN and rev-vdW-DF2 values are VASP's, shifted by our DFT code's difference from it on single points in r²SCAN. The HSE06 value comes from the same code and supercells as its levels, with no dispersion forces. The rev-vdW-DF2 value comes from single points in VASP on r²SCAN's structures and spins, at each charge within 0.5 eV of the lowest in r²SCAN. HSE06's and rev-vdW-DF2's formation energies haven't been checked against measurements. HSE06's value rests on elemental Ce, and a hybrid is poorly suited to a metal with partly filled d bands.", "r²SCAN": {"program": "VASP, shifted towards our DFT code", "charge": -2, "energy_eV": 5.14}, "HSE06": {"program": "our DFT code", "charge": -2, "energy_eV": 5.83, "by_charge_with_fermi_level_at_valence_band_top_eV": {"+2": 4.74, "0": 6.89, "−2": 9.46}}, "rev-vdW-DF2": {"program": "VASP, shifted towards our DFT code", "charge": -2, "energy_eV": 4.57}, "agreement": {"on_the_sign": "they agree", "spread_eV": 1.26, "spread_as_percent_of_the_mean_size": 24}}, "explaining_quantities": {"about": "These are for the first supercell, and the charges that came out stable, except those whose energy is only an estimate. Each functional relaxes from the last one's structure, and stops once it's predicted to gain under 8 meV more (16 in r²SCAN, after its first step), so distances may be a few hundredths of an Å off its own minimum, or still the last one's. One k-point can split bonds that should be equal, by as much as 6% for a soft centre in a narrow gap, and so a splitting of that size doesn't show a real distortion. A guest's move off its site may be false too. Orbitals are Kohn–Sham ones at the supercell's one k-point, which misses the band edges, and count from that functional's own valence-band top with no correction for the cell's charge, so they aren't transition levels. The nearest atoms needn't all be bonded.", "host_band_edges_on_r²SCAN's_structure_with_the_mean_potentials_aligned": {"r²SCAN": {"valence_band_top_eV": 0.0, "conduction_band_bottom_eV": 2.16}, "HSE06": {"valence_band_top_eV": -0.56, "conduction_band_bottom_eV": 3.07}}, "host_static_permittivity_in_r²SCAN_principal_values": [28.2, 28.2, 28.2], "r²SCAN": {"moments_and_shares": "within VASP's atomic spheres", "nearest_atoms_of_the_replaced_atom_Å": {"O": [2.35, 2.35, 2.35, 2.35, 2.35, 2.35, 2.35, 2.35]}, "by_charge": {"+2": {"nearest_atoms_Å": {"O": [2.41, 2.41, 2.51, 2.51, 2.52, 2.52, 2.71, 2.73]}, "guest_off_its_site_Å": 0.01, "largest_move_of_a_host_atom_Å": 0.71, "the_cell's_moment_μB": 0, "highest_filled_orbital": {"eV": 0.16, "percent_on_the_guest": 0}, "lowest_empty_orbital": {"eV": 2.25, "percent_on_the_guest": 0}}, "0": {"nearest_atoms_Å": {"O": [2.46, 2.47, 2.5, 2.51, 2.51, 2.51, 2.75]}, "guest_off_its_site_Å": 0.07, "largest_move_of_a_host_atom_Å": 0.83, "the_cell's_moment_μB": 0, "highest_filled_orbital": {"eV": 0.16, "percent_on_the_guest": 0}, "lowest_empty_orbital": {"eV": 2.26, "percent_on_the_guest": 0}}, "-2": {"no_atom_moved_in_this_functional": true, "nearest_atoms_Å": {"O": [2.5, 2.5, 2.5, 2.5, 2.5, 2.5, 2.5, 2.5]}, "guest_off_its_site_Å": 0.0, "largest_move_of_a_host_atom_Å": 0.15, "the_cell's_moment_μB": 0, "highest_filled_orbital": {"eV": -0.14, "percent_on_the_guest": 1}, "lowest_empty_orbital": {"eV": 2.25, "percent_on_the_guest": 0}}}}, "HSE06": {"moments_and_shares": "Hirshfeld's and Voronoi's, in our DFT code", "nearest_atoms_of_the_replaced_atom_Å": {"O": [2.35, 2.35, 2.35, 2.35, 2.35, 2.35, 2.35, 2.35]}, "by_charge": {"+2": {"nearest_atoms_Å": {"O": [2.53, 2.53, 2.53, 2.53, 2.64, 2.67]}, "guest_off_its_site_Å": 0.0, "largest_move_of_a_host_atom_Å": 1.02, "the_cell's_moment_μB": 0, "highest_filled_orbital": {"eV": 0.14, "percent_on_the_guest": 0}, "lowest_empty_orbital": {"eV": 3.78, "percent_on_the_guest": 0}}, "0": {"nearest_atoms_Å": {"O": [2.47, 2.48, 2.51, 2.52, 2.53, 2.53, 2.77]}, "guest_off_its_site_Å": 0.06, "largest_move_of_a_host_atom_Å": 0.85, "the_cell's_moment_μB": 0, "highest_filled_orbital": {"eV": 0.14, "percent_on_the_guest": 0}, "lowest_empty_orbital": {"eV": 3.77, "percent_on_the_guest": 0}}, "-2": {"nearest_atoms_Å": {"O": [2.51, 2.51, 2.51, 2.51, 2.51, 2.51, 2.51, 2.51]}, "guest_off_its_site_Å": 0.0, "largest_move_of_a_host_atom_Å": 0.16, "the_cell's_moment_μB": 0, "highest_filled_orbital": {"eV": -0.2, "percent_on_the_guest": 0}, "lowest_empty_orbital": {"eV": 3.72, "percent_on_the_guest": 0}}}}, "DD-RSH-CAM": {"moments_and_shares": "Hirshfeld's and Voronoi's, in our DFT code", "nearest_atoms_of_the_replaced_atom_Å": {"O": [2.35, 2.35, 2.35, 2.35, 2.35, 2.35, 2.35, 2.35]}, "by_charge": {"+2": {"nearest_atoms_Å": {"O": [2.53, 2.53, 2.54, 2.54, 2.61, 2.67]}, "guest_off_its_site_Å": 0.0, "largest_move_of_a_host_atom_Å": 1.05, "the_cell's_moment_μB": 0, "highest_filled_orbital": {"eV": 0.13, "percent_on_the_guest": 0}, "lowest_empty_orbital": {"eV": 5.26, "percent_on_the_guest": 0}}, "0": {"nearest_atoms_Å": {"O": [2.46, 2.48, 2.49, 2.52, 2.53, 2.54, 2.54, 2.8]}, "guest_off_its_site_Å": 0.05, "largest_move_of_a_host_atom_Å": 0.9, "the_cell's_moment_μB": 0, "highest_filled_orbital": {"eV": 0.05, "percent_on_the_guest": 0}, "lowest_empty_orbital": {"eV": 5.24, "percent_on_the_guest": 0}}, "-2": {"nearest_atoms_Å": {"O": [2.52, 2.52, 2.52, 2.52, 2.52, 2.52, 2.52, 2.52]}, "guest_off_its_site_Å": 0.0, "largest_move_of_a_host_atom_Å": 0.16, "the_cell's_moment_μB": 0, "highest_filled_orbital": {"eV": -0.21, "percent_on_the_guest": 1}, "lowest_empty_orbital": {"eV": 5.18, "percent_on_the_guest": 0}}}}}, "structure": {"host": {"relaxed_in": "r²SCAN", "relaxed_by": "our DFT code", "cell": {"a": 5.438}, "sites": [["Ce", "4a", 0, 0, 0], ["O", "8c", 0.25, 0.25, 0.25]], "starting_structure": "a measured one from the Crystallography Open Database"}, "defect_in_r²SCAN": {"supercell_vectors_Å": [[-2.719, 5.438, 8.156], [8.156, 5.438, 2.719], [-8.156, 5.438, -2.719]], "the_16_nearest_atoms_from_the_guest_by_charge_Å": {"+2": [["O", -1.45, -1.43, -1.29], ["O", 1.44, 1.43, 1.3], ["O", 1.49, -1.45, -1.4], ["O", -1.48, 1.45, 1.42], ["O", 1.43, -1.49, 1.44], ["O", -1.44, 1.5, -1.42], ["O", -1.34, -1.33, 1.94], ["O", 1.28, 1.27, -2.05], ["Ce", 0.02, -2.68, -2.64], ["Ce", -0.02, 2.68, 2.66], ["Ce", -2.69, 0.02, -2.67], ["Ce", 2.69, -0.01, 2.69], ["Ce", -2.73, -2.75, 0.01], ["Ce", 2.75, -2.74, 0.01], ["Ce", 2.73, 2.76, 0.01], ["Ce", -2.75, 2.75, 0.01]], "0": [["O", -1.42, -1.4, -1.41], ["O", 1.46, 1.47, 1.32], ["O", -1.38, -1.41, 1.47], ["O", 1.5, -1.47, -1.36], ["O", -1.43, 1.43, 1.49], ["O", -1.45, 1.53, -1.37], ["O", 1.43, -1.4, 1.52], ["O", 1.26, 1.25, -2.1], ["Ce", -2.69, 0.03, -2.65], ["Ce", 0.02, -2.71, -2.64], ["Ce", -2.67, -2.68, 0.1], ["Ce", 0.0, 2.68, 2.73], ["Ce", 0.06, -2.64, 2.78], ["Ce", -2.7, 0.03, 2.76], ["Ce", -2.73, 2.73, 0.06], ["Ce", 2.73, -2.73, 0.07]], "-2": [["O", 1.44, 1.44, 1.45], ["O", -1.45, -1.44, 1.44], ["O", 1.45, -1.44, -1.44], ["O", -1.45, 1.44, -1.45], ["O", 1.45, 1.44, -1.45], ["O", 1.44, -1.44, 1.45], ["O", -1.45, -1.44, -1.45], ["O", -1.45, 1.44, 1.44], ["Ce", 2.71, 2.71, 0.01], ["Ce", 0.01, -2.71, -2.71], ["Ce", 2.71, 0.0, 2.71], ["Ce", -0.01, 2.71, 2.72], ["Ce", -2.72, -2.71, -0.01], ["Ce", 2.71, 0.0, -2.71], ["Ce", -0.01, -2.71, 2.72], ["Ce", 0.01, 2.71, -2.71]]}}}, "notes": {"on all the methods": ["Charges from +2 to −2 were calculated, in a supercell of 60 atoms whose images lie 10.2 Å apart. There, at one mean-value k-point, away from Γ, VASP relaxed 56 defect structures with PBEsol, and then, with r²SCAN, the best at each charge that the defect held. A relaxation stops, often at its first step in the second functional, once it is predicted to gain under 4 meV more in the first or 8 meV in the second (16 after its first step), and that gain is counted. One that runs out of steps may have up to 50 meV left. The size correction (after Kumagai and Oba) uses a static permittivity of 28. Of the structures in PBEsol, 28 began from random distortions, at charges of +1, 0 and −2, and 21 of these came to no usable end. Where PBEsol left other forms near the best there, the lowest few were relaxed in r²SCAN too. Last, at +2 and 0, eight in PBEsol began with two of the host's O atoms joined, which led to a lower state at a charge of +2. That stage, with its finds carried to nearby charges, lowered the first supercell's own state by 1.85 eV at +2, 0.07 eV at +1 and 0.24 eV at 0.", "Much of the conduction-band bottom lies on Ce, whose 4f levels r²SCAN misplaces, so the defect's levels are less sure than usual.", "This Sr has no valence electron left to give once the defect's charge is −2, so at 0 and +2 the further holes are on the host's atoms.", "Only the nearest neighbours are listed, so longer bonds may be left out.", "Every value leaves out spin–orbit coupling, which in r²SCAN narrows the host's gap by 0.07 eV (3%).", "The host was relaxed with its symmetry kept. On a coarser k-mesh that both codes took, VASP's gap with the supercell's PAW files differs from our DFT code's in HSE06 by −0.149 eV (−4.1%), and in DD-RSH-CAM by −0.248 eV (−4.8%). The conduction-band bottom is set by our DFT code's gap, so depths below it from VASP's cells would change by as much against VASP's own.", "DD-RSH-CAM's share of exact exchange comes from the electronic permittivity in r²SCAN, and wasn't made self-consistent. Fitted to the screening in the random-phase approximation on r²SCAN's bands, its inverse range is 1.46 Å⁻¹.", "The search can still miss a lower structure. In 91 settled defects of a random sample, twelve further random starting structures at each charge that they held lowered the least energy at some Fermi level by over 0.1 eV in 11, in r²SCAN's first supercell. The median of those falls was 0.4 eV (17% of the gap), and the largest 1.9 eV. Counting unstable charges too, 27 of 424 states fell by over 0.1 eV. This record's values include no such further random structures.", "At a charge of +1 and 0, the search's last stage replaced its earlier state, for a gain of under 0.5 eV. That earlier state could still be the lower in a larger supercell or a hybrid.", "To scale any error here, 0.1 eV is 2.8% of this crystal's gap in HSE06. The tests and other runs of ours that the methods' notes cite mostly used earlier builds of the programs."], "on r²SCAN": ["Aligned by the mean electrostatic potential, HSE06's valence-band top lies 0.56 eV below r²SCAN's, and its conduction-band bottom 0.91 eV above r²SCAN's, whose gap is 2.16 eV with the supercell's settings. Unless it is said below, a deep level stays put while those edges move, so its depth changes by that edge's shift.", "With r²SCAN, VASP also relaxed the states that are stable or nearly so in a larger supercell, of 117 atoms whose images lie 12.8 Å apart, and corrected them likewise. That changed their energies by +0.20 eV at +2, 0.00 eV at 0, −0.08 eV at −1 and +0.05 eV at −2. The results include those changes, while the structures are the first cell's. Any other charge takes the change of the nearest one that was repeated. Counting from the valence-band top, the first cell alone gave (+2/0) unsettled at 0.86 eV; (0/−2) at 0.95 eV.", "The level (+2/0) is where those two charges cross, but the charge +1 may be stable between them, since its electron might trap itself in so polar a crystal, and no distortion that would trap it was calculated. The charge of 0 may not be stable at all, since the state at a charge of +1 may lie lower. The level (0/−2) takes more than one electron at once (negative U), and there the charge −1 lies 0.62 eV higher with its hole self-trapped (and its self-interaction taken out).", "At a charge of −2, it has 8 O at 2.50 Å, where Ce had 8 O at 2.35 Å. At a charge of +2, it has 8 O at 2.41 to 2.73 Å, where Ce had 8 O at 2.35 Å, and 4 O atoms have moved 0.6 to 0.7 Å off their sites, and two O have formed a bond of 1.49 Å.", "These further numbers aren't settled. A state at a charge of +1 isn't counted, since this method can't put a further, loosely held hole on the same footing as the trapped first one. If it is counted, then by r²SCAN's own states, at +2, +1, 0, −1 and −2, without the trapped one, the metastable (+2/+1) lies 0.76 eV above the valence-band top. The distortion that traps the hole costs 0.61 eV, so that its light would peak at 2.66 eV.", "With the Fermi level at the valence-band top, the formation energy is 4.40 eV at a charge of −1. By these runs that charge is never stable.", "O₂ is taken as no richer than at 1000 K and 1 bar, and all else is at 0 K. With the Fermi level less than 1.25 eV below the conduction-band bottom its energy is below zero, so it would form until it had pushed the Fermi level back.", "HSE06 often makes so wide a gap too narrow, by a few tenths of an eV or, in the widest, by over 2 eV, so levels may lie further from one edge or both than is given, and one just inside the true gap may be missed. The edges' error also passes into the formation energies of charged states, and of those with a shallow or localised carrier.", "At a charge of +2, some of the holes are in a bond between the host's own O atoms. In r²SCAN the lowest such bond that we found in the perfect crystal, calculated likewise, has its own level (+2/0) 0.62 eV above the valence-band top. To move two of the defect's holes into one far away would cost 0.28 eV at +2. The perfect crystal wasn't tried with several such bonds, which may attract each other, so a level at which a second one forms may still be the host's.", "The chemical potentials rest on energies at 0 K in r²SCAN, by our DFT code, of the elements, the host and any competing phases, each relaxed within its symmetry and searched for lower magnetic states in small cells. Those phases were picked from lists of known and predicted crystals by earlier calculations and learned potentials' estimates, so one may have been missed. Unmeasured cells that seem to be only the host with a little of the guest weren't counted.", "Between the charges +2 and 0 this Sr's Bader charge changes by only 0.02 e, so the carriers that make that difference probably lie mostly on the host's atoms.", "Between the charges 0 and −2 this Sr's Bader charge changes by only 0.02 e, so the carriers that make that difference probably lie mostly on the host's atoms."], "on HSE06": ["Our DFT code then relaxed the perfect cell and eight of the defect's structures in HSE06, on the same lattice. The perfect cell's atoms hardly moved. The valence-band top is the perfect cell's highest level, moved by HSE06's step from its k-point to the true top, and the gap of 3.6 eV is HSE06's by our DFT code.", "At each structure's end our DFT code searched for a lower electronic state, with the net spin free. The atoms were held in that search, so it can miss a state that is lower only once they have moved. For the states that count it found none more than 0.03 eV lower.", "At a charge of +2 the defect was also relaxed from the structure and spin that it has in DD-RSH-CAM, which gave the state that counts, whose gain on relaxing is from there. At a charge of −1 the defect was also relaxed from the structure and spin that it has in DD-RSH-CAM, which gave no clearly lower state that it holds tightly.", "With r²SCAN, VASP also relaxed the states that are stable or nearly so in a larger supercell, of 117 atoms whose images lie 12.8 Å apart, and corrected them likewise. That changed their energies by +0.20 eV at +2, 0.00 eV at 0, −0.08 eV at −1 and +0.05 eV at −2. HSE06 wasn't run in that cell, and its energies at those charges are given the same changes. Any other charge takes the change of the nearest one that was repeated.", "As the Fermi level rises through the gap, the defect's charge goes from +2 to 0, then −2. (+2/0) lies 1.08 eV above the valence-band top and 2.55 eV below the conduction-band bottom. It takes more than one electron at once (negative U), and there the charge +1 lies 0.17 eV higher. (0/−2) lies 1.29 eV above the valence-band top and 2.34 eV below the conduction-band bottom. It takes more than one electron at once (negative U), and there the charge −1 lies 0.53 eV higher.", "Counting from the valence-band top, the study from r²SCAN's energies, in the same gap, has (+2/0) unsettled at 0.76 eV; (0/−2) at 0.98 eV.", "At a charge of −2, it has 8 O at 2.51 Å, where Ce had 8 O at 2.35 Å.", "The defect's own relaxation in HSE06 gained 0.03 eV at +2, 0.16 eV at +1, 0.07 eV at 0, 0.13 eV at −1 and 0.01 eV at −2.", "The following capture's numbers are only for information, and aren't settled, since one of its two states isn't counted as stable. At a charge of +2 the defect can capture an electron from the conduction-band bottom, which frees 2.38 eV. Its luminescence isn't settled, since with the atoms held the charge of +1 didn't stay on the defect, so these numbers are only for information. The atoms then move, by 8.2 amu^½ Å in mass-weighted distance, and give 2.09 eV to phonons, so the emission peaks at 0.30 eV. Any error in HSE06's gap passes into these energies. So this capture's relaxation may include a step from one well to another, which one pair of parabolas doesn't describe, and no phonon energy, Huang–Rhys factor, barrier or width is given. This capture is at the level (+2/+1), 1.24 eV above the valence-band top and 2.38 eV below the conduction-band bottom. That isn't among the levels above, since the state at a charge of +1 misses being stable by 0.17 eV where it comes nearest.", "HSE06 often makes so wide a gap too narrow, by a few tenths of an eV or, in the widest, by over 2 eV, so levels may lie further from one edge or both than is given, and one just inside the true gap may be missed.", "The search didn't go past a charge of +2, at which two O are bonded to each other. Such a state can often take a further hole, so a higher charge may be stable.", "At a charge of +2, some of the holes are in a bond between the host's own O atoms. In HSE06 the lowest such bond that we found in the perfect crystal, calculated likewise, has its own level (+2/0) 0.94 eV above the valence-band top. To move two of the defect's holes into one far away would cost 0.26 eV at +2. The perfect crystal wasn't tried with several such bonds, which may attract each other, so a level at which a second one forms may still be the host's."], "on DD-RSH-CAM": ["Our DFT code then relaxed the perfect cell and seven of the defect's structures in DD-RSH-CAM, on the same lattice. The perfect cell's atoms hardly moved. The valence-band top is the perfect cell's highest level, moved by DD-RSH-CAM's step from its k-point to the true top, and the gap of 5.1 eV is DD-RSH-CAM's by our DFT code. DD-RSH-CAM's share of exact exchange falls from 100% at short range to 15% at long range, which is the inverse of the crystal's electronic permittivity, and is half way between at 0.3 Å. Where a band edge is made of f levels, DD-RSH-CAM's gap can be far too wide. In our tests of CeO₂ and ThO₂, whose f shells are empty, it is 5.0 and 7.3 eV, where HSE06 gives 3.6 and 6.1.", "At each structure's end our DFT code searched for a lower electronic state, with the net spin free. The atoms were held in that search, so it can miss a state that is lower only once they have moved. For the states that count it found none more than 0.03 eV lower.", "At a charge of +2 the defect was also relaxed from the structure and spin that it has in HSE06, which gave no clearly lower state that it holds tightly.", "With r²SCAN, VASP also relaxed the states that are stable or nearly so in a larger supercell, of 117 atoms whose images lie 12.8 Å apart, and corrected them likewise. That changed their energies by +0.20 eV at +2, 0.00 eV at 0, −0.08 eV at −1 and +0.05 eV at −2. DD-RSH-CAM wasn't run in that cell, and its energies at those charges are given the same changes. Any other charge takes the change of the nearest one that was repeated.", "As the Fermi level rises through the gap, the defect's charge goes from +2 to 0, then −2. (+2/0) lies 1.48 eV above the valence-band top and 3.66 eV below the conduction-band bottom. It takes more than one electron at once (negative U), and there the charge +1 lies 0.14 eV higher. (0/−2) lies 1.71 eV above the valence-band top and 3.42 eV below the conduction-band bottom. It takes more than one electron at once (negative U), and there the charge −1 lies 0.45 eV higher.", "Counting from the valence-band top, the study from r²SCAN's energies, in HSE06's gap of 3.6 eV, has (+2/0) unsettled at 0.76 eV; (0/−2) at 0.98 eV. That puts (0/−2) 2.65 eV below HSE06's conduction-band bottom.", "At a charge of −2, it has 8 O at 2.52 Å, where Ce had 8 O at 2.35 Å. At a charge of 0, it has 8 O at 2.46 to 2.80 Å, where Ce had 8 O at 2.35 Å, and one O atom has moved 0.9 Å off its site, and two O have formed a bond of 1.45 Å.", "The defect's own relaxation in DD-RSH-CAM gained 0.24 eV at +2, 0.28 eV at +1, 0.12 eV at 0, 0.71 eV at −1 and 0.02 eV at −2.", "The following capture's numbers are only for information, and aren't settled, since one of its two states isn't counted as stable. At a charge of 0 the defect can capture an electron from the conduction-band bottom, which frees 2.97 eV. The atoms then move, by 5.9 amu^½ Å in mass-weighted distance, and give 1.53 eV to phonons, so the emission peaks at 1.44 eV. By the forces that set off that motion, the phonons' mean energy is 42 meV, and so the Huang–Rhys factor is 36. That makes the band 0.60 eV wide at half its height in the cold, and 0.73 eV at 300 K. The two states' parabolas cross 0.34 eV up, which is the classical barrier to capture without light. Any error in DD-RSH-CAM's gap passes into these energies. This capture is at the level (0/−1), 2.16 eV above the valence-band top and 2.97 eV below the conduction-band bottom. That isn't among the levels above, since the state at a charge of −1 misses being stable by 0.45 eV where it comes nearest.", "The search didn't go past a charge of +2, at which two O are bonded to each other. Such a state can often take a further hole, so a higher charge may be stable.", "At a charge of +2, some of the holes are in a bond between the host's own O atoms. In DD-RSH-CAM the lowest such bond that we found in the perfect crystal, calculated likewise, has its own level (+2/0) 1.36 eV above the valence-band top. To move two of the defect's holes into one far away would cost 0.24 eV at +2. The perfect crystal wasn't tried with several such bonds, which may attract each other, so a level at which a second one forms may still be the host's."]}, "run_times": ["HSE06 single point, with a search for lower states, in our DFT code, 2 runs (60 atoms): 368 to 2,790 s each on 8 vCPUs (AMD EPYC).", "HSE06 relaxation, with a search for lower states, in our DFT code, 9 runs (60 atoms): 157 to 3,444 s each on 8 vCPUs (AMD EPYC, Intel Xeon).", "HSE06 band edges of the host in our DFT code (3 atoms): 9 s on 16 vCPUs (AMD EPYC).", "DD-RSH-CAM single point, with a search for lower states, in our DFT code, 2 runs (60 atoms): 804 to 10,545 s each on 8 vCPUs (AMD EPYC, Intel Xeon).", "DD-RSH-CAM relaxation, with a search for lower states, in our DFT code, 9 runs (60 atoms): 226 to 4,903 s each on 8 vCPUs (AMD EPYC, Intel Xeon).", "DD-RSH-CAM band edges of the host in our DFT code (3 atoms): 10 s on 16 vCPUs (AMD EPYC).", "HSE06 single point of a reference in our DFT code, 2 runs (1 atoms): 17 to 25 s each on 8 vCPUs (AMD EPYC).", "r²SCAN single point, with a search for lower states, in our DFT code, 4 runs (60 atoms): 41 to 45 s each on 8 vCPUs (AMD EPYC).", "r²SCAN single point of a reference in our DFT code, 2 runs (1 atoms): 3 s each on 8 vCPUs (AMD EPYC)."]}